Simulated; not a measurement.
{"formula": "RbSrIrCl6", "space_group": "P312", "property": "electric field gradients and quadrupole couplings", "method": {"name": "r²SCAN+rVV10", "program": "dft", "known_error": "These runs use's own PAW data, which differ from the ground state's."}, "notes": ["The gradients are for atoms at rest. Vzz is the tensor's principal value of largest size. A coupling is the size of eQVzz/h, for the isotope's tabulated quadrupole moment Q (Stone, IAEA, INDC(NDS)-0833, 2021).", "Spin–orbit coupling is left out, which can move the gradients at and beside Ir. In our tests it moved some heavy elements' by next to nothing, and Bi's in Bi₂Se₃ by over half.", "The remaining notes are on the crystal's structure and ground state.", "In our tests on compounds of Rh, Ir, Pd, Pt or Au with oxygen or a halogen, the gap in r²SCAN+rVV10 was typically 30 to 50% narrower than HSE06's, which may itself be too wide.", "With spin–orbit coupling a gap in r²SCAN+rVV10 is usually too narrow, so it needn't be nearer the real one than the gap without."], "structure": {"cell": {"a": 6.862, "c": 6.883}, "sites": [["Rb", "1a", 0, 0, 0], ["Sr", "1d", "1/3", "2/3", 0.5], ["Ir", "1f", "2/3", "1/3", 0.5], ["Cl", "6l", 0.3905, 0.0562, 0.7049]], "relaxed_in": "r²SCAN+rVV10", "starting_structure": "a calculated one from the Alexandria database"}, "values": {"sites": {"Rb": {"Vzz_1e21_V_per_m2": -2.28, "asymmetry": 0.0, "isotope": "87Rb", "quadrupole_coupling_size_MHz": 7.35, "highest_NQR_line_MHz": 3.68}, "Sr": {"Vzz_1e21_V_per_m2": 4.69, "asymmetry": 0.0, "isotope": "87Sr", "quadrupole_coupling_size_MHz": 34.6, "highest_NQR_line_MHz": 5.76}, "Ir": {"Vzz_1e21_V_per_m2": 0.049, "asymmetry": 0.0, "Vzz_axis": "along c", "isotope": "191Ir", "quadrupole_coupling_size_MHz": 0.961, "highest_NQR_line_MHz": 0.48}, "Cl": {"Vzz_1e21_V_per_m2": 19.2, "asymmetry": 0.21, "isotope": "35Cl", "quadrupole_coupling_size_MHz": 37.9, "highest_NQR_line_MHz": 19.1}}}, "ground_state": {"method": "r²SCAN+rVV10", "program": "dft", "energy_above_hull_meV_per_atom": 84, "magnetic_order": "none"}, "notes_on_the_results": {"notes": ["By Löwdin's projections in the DFT code, Ir's d orbitals hold 7.64 electrons, and dxy + dx²−y² − (dxz + dyz)/2 − dz² is +0.05, with z along the axis of Vzz. These counts move charge from anions to cations, so they compare only between sites with like neighbours, and to about 0.03 electron. A positive imbalance makes Vzz more positive, but uneven p orbitals, which aren't counted, often outweigh it.", "The gradient at Ir is less sure than the known error says."]}, "run_times": {"this_property": ["r²SCAN+rVV10 single point with electric field gradients (9 atoms, 150 k-points): 27 s on 4 vCPUs (Intel Xeon).", "r²SCAN+rVV10 single point (9 atoms, 150 k-points): 37 s on 4 vCPUs (Intel Xeon).", "Together these used 4.3 vCPU-minutes."]}}